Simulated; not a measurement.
{"material": "amorphous SiO₂/largely crystalline HfO₂ with an oxide layer of 50% Ge and 50% Ti", "family": "dipole layers between amorphous silica and largely crystalline hafnia", "design": {"dopant": "Ge", "codopant": "Ti", "share": 50}, "added_cations_1e14_per_cm2": {"Ge": 3.63, "Ti": 3.63}, "method": "Learned potentials made this structure. NEP89 quenched the two films, and PET-MAD relaxed them, and then, with every mass set to 25 u, melted the middle of the stack at 5000 K, held it at 3200 K for 4.5 ps, cooled it to 1400 K in 9 ps and then to 100 K, and relaxed it. r²SCAN at 500 eV (PAW, Γ point, dipole correction) then relaxed it for up to 12 steps, towards 0.12 eV/Å. Atoms tagged 0 stayed where the potentials put them, and those tagged 2 moved as one body. The undoped stacks' and crystalline oxides' values were calculated beforehand in the DFT code, with the same PAW files. A threshold shift is the vacuum step of a blank, which is the same stack with a layer of HfO₂, less this stack's.", "check_against_measurements": "This method missed its check: for six elements, differences between mean shifts were 0.32 V off, where 0.25 was allowed and predicting no change gives 0.44. That supports a large change's direction, and not its size. The other quantities are unchecked. No measured shift was compared for Ge. Measured with Ti alone, in other stacks: about +0.25 V for 1 nm of its oxide (Maeng et al., Applied Physics Letters 96, 082905, 2010).", "limits": "There is no silicon channel, gate metal or fixed charge, and the layer was put at the interface by hand. The potentials have no explicit long-range electrostatics. PET-MAD's energies favour large dipoles more than r²SCAN's do, so it probably exaggerates differences between layers. The slab's free faces can set its gap. The melt's height is fixed by an assumed volume for each oxide, which the added thickness mostly repeats.", "note": "This is one small glass. Its step scatters from glass to glass by 0.6 to 1.2 V, depending on the layer, so only the mean of many is a prediction. A state's shares are as the DFT code divides it among the atoms, and another division would give other shares.", "zero_of_the_shifts": "The blank only adds HfO₂ to HfO₂, which should shift nothing, yet its vacuum step lies 0.26 ± 0.05 V from that of the stack with no layer, for an unknown cause. So the zero of these shifts is unsure by about that much, and those from the blank were mostly more negative than the measured ones. This layer's mean shift is negative from the blank and positive from the stack with no layer, so the calculation doesn't show which way it moves a threshold.", "threshold_shift_of_all_cells_V": {"mean": -0.12, "standard_error": 0.07, "cells": 124, "mean_from_the_stack_with_no_layer": 0.134}, "r2SCAN": {"vacuum_step_hafnia_less_silica_eV": -1.873, "slab_gap_eV": 3.853, "highest_filled_state_shares": {"O": 0.95, "Si": 0.02, "Hf": 0.01, "Ti": 0.02, "Ge": 0.0}, "lowest_empty_state_shares": {"O": 0.23, "Si": 0.01, "Hf": 0.04, "Ti": 0.73, "Ge": 0.0}, "threshold_shift_V": 0.411, "largest_force_left_eV_per_angstrom": 0.41, "dopants": {"Ge": {"effective_coordination_number": 4.22, "oxygen_bond_angstrom": 1.781, "share_of_its_oxygens_on_Si": 0.24, "share_of_its_oxygens_on_Hf": 0.76}, "Ti": {"effective_coordination_number": 4.05, "oxygen_bond_angstrom": 1.855, "share_of_its_oxygens_on_Si": 0.44, "share_of_its_oxygens_on_Hf": 0.56}}, "Si_O_Si_bridges": 42, "oxygens_on_one_Si": 12, "O_O_bonds": 0}, "structure_from_the_learned_potentials": {"cell_angstrom": [10.5, 10.5, 29.0], "elements": "O Si O O O O O O O O O O O Si Si Si O O Si Si O O O O Si Si O Si Si O Si O Si O O O O Si O Si Si O O O Si O O O O O Si O O O O O O O Si O Si O Si O O Si Si Si Si O O O Hf O O Hf Hf O O O O O O O O O O O O Hf O O O Hf O Hf O O O O O O Hf O Hf O O Hf Hf Hf O O Hf O O O Hf Hf O O O O Hf O Hf Hf O Hf O Hf O Hf O O Hf Hf O O O Hf O O O Hf Ti O Ti O O O O O O O O Ti O Ge Ge Ge Ti O O O Ge O O O", "tags": "011001110001000011001101111100011001001110000010100101100001111000110011111211222221112122211112112122211122112122221122112121221122211222111212111111111111111111111111", "positions_angstrom": [[9.02, 7.674, 6.022], [10.153, 8.626, 14.32], [3.32, 7.769, 10.578], [6.569, 7.898, 8.631], [5.704, 0.952, 7.673], [3.479, 8.602, 13.261], [7.122, 5.97, 12.499], [2.676, 1.586, 9.757], [7.184, 9.766, 6.084], [5.627, 4.313, 5.455], [6.888, 3.154, 7.34], [0.716, 2.296, 11.255], [9.786, 10.264, 5.981], [10.114, 6.482, 6.36], [3.222, 9.884, 6.302], [6.782, 3.162, 5.712], [9.93, 7.19, 15.084], [7.26, 3.464, 16.627], [4.653, 4.762, 6.721], [9.652, 3.538, 5.996], [5.622, 5.986, 10.282], [0.703, 7.347, 10.568], [3.261, 10.345, 7.854], [5.544, 2.75, 9.726], [5.737, 5.563, 11.832], [1.961, 7.9, 9.702], [1.714, 9.498, 9.643], [9.868, 7.556, 11.473], [9.175, 4.836, 8.618], [6.327, 1.685, 5.221], [5.993, 0.391, 6.149], [7.261, 10.092, 10.216], [4.176, 8.095, 11.879], [0.166, 2.249, 5.855], [3.303, 5.57, 6.297], [9.068, 3.606, 12.223], [5.41, 5.811, 7.687], [2.508, 6.942, 6.714], [5.44, 9.023, 11.581], [5.033, 2.642, 11.273], [7.796, 8.796, 9.37], [2.224, 7.022, 8.306], [3.272, 8.268, 6.221], [9.987, 6.098, 7.952], [8.67, 9.215, 6.512], [1.891, 0.118, 5.68], [8.645, 7.906, 10.446], [4.352, 3.371, 7.558], [5.589, 1.192, 11.696], [10.084, 5.055, 5.549], [0.534, 0.724, 6.384], [9.991, 4.372, 9.949], [1.067, 7.062, 6.002], [3.474, 2.736, 11.74], [5.61, 3.964, 12.021], [8.748, 9.251, 8.134], [8.274, 3.358, 5.14], [9.363, 3.619, 7.579], [5.638, 2.512, 8.146], [7.318, 10.373, 12.965], [6.438, 10.309, 11.62], [4.592, 6.584, 12.475], [10.471, 3.746, 11.375], [4.597, 10.316, 5.581], [0.81, 0.624, 8.013], [6.348, 6.304, 8.887], [2.245, 1.753, 11.327], [1.37, 4.828, 13.759], [2.168, 0.381, 8.903], [7.698, 5.417, 8.882], [9.658, 6.201, 12.314], [1.136, 4.58, 12.162], [9.388, 3.458, 15.902], [10.445, 3.23, 20.264], [3.756, 7.917, 15.964], [2.032, 0.819, 23.427], [1.834, 9.952, 19.661], [7.524, 3.446, 20.185], [3.781, 7.218, 23.859], [3.781, 10.025, 23.8], [7.28, 10.027, 23.807], [7.283, 1.968, 23.858], [3.782, 4.775, 23.805], [7.264, 8.599, 20.22], [7.644, 5.962, 19.487], [4.227, 6.145, 19.927], [9.022, 4.822, 21.851], [5.3, 5.621, 17.729], [9.03, 7.543, 22.044], [9.031, 0.821, 23.43], [5.53, 10.07, 21.846], [7.292, 6.86, 16.149], [10.404, 6.126, 19.848], [5.712, 9.812, 19.695], [0.274, 8.688, 20.228], [2.032, 6.07, 23.432], [4.783, 5.684, 14.835], [5.524, 3.002, 18.437], [9.02, 10.071, 21.845], [1.14, 9.173, 14.591], [7.279, 4.778, 23.813], [5.53, 4.822, 21.85], [5.533, 0.82, 23.431], [8.728, 1.878, 14.891], [5.747, 4.697, 19.644], [3.738, 9.206, 20.226], [3.781, 1.966, 23.857], [0.282, 3.406, 22.332], [8.873, 1.581, 19.896], [1.008, 2.472, 18.464], [2.029, 4.817, 21.849], [2.513, 7.091, 18.376], [3.783, 8.656, 22.329], [2.032, 2.291, 22.04], [5.532, 7.543, 22.046], [2.029, 10.066, 21.844], [1.953, 5.826, 19.844], [9.131, 4.602, 19.311], [0.279, 10.025, 23.797], [0.282, 7.218, 23.857], [4.013, 3.499, 20.208], [9.302, 2.766, 18.18], [0.282, 8.655, 22.327], [2.516, 1.391, 19.656], [7.282, 3.411, 22.334], [9.017, 7.691, 19.68], [7.283, 7.219, 23.86], [3.782, 3.407, 22.331], [0.08, 0.709, 19.296], [3.916, 9.724, 16.796], [0.283, 1.966, 23.856], [9.03, 6.072, 23.435], [5.534, 2.293, 22.046], [1.628, 4.363, 18.726], [6.322, 5.195, 15.88], [5.532, 6.071, 23.435], [9.032, 2.295, 22.043], [0.28, 4.776, 23.803], [2.933, 2.476, 17.523], [2.653, 2.381, 15.487], [5.17, 8.498, 18.128], [2.031, 7.54, 22.042], [7.225, 0.651, 19.507], [7.281, 8.66, 22.332], [7.845, 0.356, 14.665], [9.356, 5.241, 17.225], [6.023, 2.122, 16.752], [0.734, 2.658, 16.448], [4.818, 2.805, 15.71], [1.487, 1.392, 14.177], [2.399, 0.306, 12.022], [9.246, 8.017, 17.797], [9.046, 9.576, 15.018], [7.974, 4.687, 14.647], [1.946, 6.338, 14.026], [2.269, 10.362, 13.824], [2.568, 3.932, 14.358], [8.549, 5.072, 13.042], [4.263, 6.979, 18.313], [8.991, 6.864, 16.518], [3.59, 6.974, 14.4], [2.266, 9.851, 17.732], [6.518, 0.483, 15.969], [4.807, 0.627, 18.241], [3.967, 2.197, 18.93], [3.536, 0.387, 15.214], [10.472, 4.478, 14.507], [9.989, 8.643, 12.684]]}, "structure_after_r2SCAN": {"cell_angstrom": [10.5, 10.5, 29.0], "elements": "O Si O O O O O O O O O O O Si Si Si O O Si Si O O O O Si Si O Si Si O Si O Si O O O O Si O Si Si O O O Si O O O O O Si O O O O O O O Si O Si O Si O O Si Si Si Si O O O Hf O O Hf Hf O O O O O O O O O O O O Hf O O O Hf O Hf O O O O O O Hf O Hf O O Hf Hf Hf O O Hf O O O Hf Hf O O O O Hf O Hf Hf O Hf O Hf O Hf O O Hf Hf O O O Hf O O O Hf Ti O Ti O O O O O O O O Ti O Ge Ge Ge Ti O O O Ge O O O", "tags": "011001110001000011001101111100011001001110000010100101100001111000110011111211222221112122211112112122211122112122221122112121221122211222111212111111111111111111111111", "positions_angstrom": [[9.02, 7.674, 6.022], [10.13, 8.618, 14.228], [3.287, 7.712, 10.592], [6.569, 7.898, 8.631], [5.704, 0.952, 7.673], [3.456, 8.575, 13.241], [7.115, 5.969, 12.632], [2.686, 1.605, 9.723], [7.184, 9.766, 6.084], [5.627, 4.313, 5.455], [6.888, 3.154, 7.34], [0.758, 2.338, 11.257], [9.786, 10.264, 5.981], [10.114, 6.482, 6.36], [3.222, 9.884, 6.302], [6.782, 3.162, 5.712], [9.832, 7.155, 14.884], [7.522, 3.748, 16.929], [4.653, 4.762, 6.721], [9.652, 3.538, 5.996], [5.674, 6.016, 10.318], [0.666, 7.363, 10.523], [3.261, 10.345, 7.854], [5.568, 2.766, 9.72], [5.774, 5.577, 11.86], [1.949, 7.895, 9.692], [1.745, 9.502, 9.663], [9.832, 7.553, 11.423], [9.175, 4.836, 8.618], [6.327, 1.685, 5.221], [5.993, 0.391, 6.149], [7.261, 10.097, 10.225], [4.156, 8.084, 11.868], [0.166, 2.249, 5.855], [3.303, 5.57, 6.297], [9.104, 3.6, 12.21], [5.41, 5.811, 7.687], [2.508, 6.942, 6.714], [5.398, 9.034, 11.543], [5.065, 2.671, 11.258], [7.778, 8.803, 9.355], [2.224, 7.022, 8.306], [3.272, 8.268, 6.221], [9.987, 6.098, 7.952], [8.67, 9.215, 6.512], [1.891, 0.118, 5.68], [8.594, 7.882, 10.421], [4.352, 3.371, 7.558], [5.589, 1.209, 11.686], [10.084, 5.055, 5.549], [0.534, 0.724, 6.384], [10.012, 4.39, 9.939], [1.067, 7.062, 6.002], [3.5, 2.804, 11.672], [5.66, 3.975, 12.02], [8.748, 9.251, 8.134], [8.274, 3.358, 5.14], [9.363, 3.619, 7.579], [5.638, 2.512, 8.146], [7.226, 10.338, 13.002], [6.401, 10.31, 11.602], [4.617, 6.599, 12.486], [10.5, 3.78, 11.36], [4.597, 10.316, 5.581], [0.81, 0.624, 8.013], [6.348, 6.304, 8.887], [2.285, 1.8, 11.291], [1.429, 4.778, 13.751], [2.168, 0.381, 8.903], [7.698, 5.417, 8.882], [9.635, 6.192, 12.252], [1.154, 4.633, 12.148], [9.447, 3.472, 15.974], [10.713, 3.298, 20.122], [4.015, 7.938, 15.924], [2.293, 0.889, 23.265], [2.142, 9.965, 19.428], [7.769, 3.46, 20.064], [4.042, 7.288, 23.697], [4.042, 10.095, 23.638], [7.541, 10.097, 23.646], [7.544, 2.038, 23.696], [4.042, 4.845, 23.643], [7.535, 8.664, 20.076], [7.83, 5.992, 19.346], [4.421, 6.221, 19.787], [9.282, 4.892, 21.689], [5.355, 5.645, 17.594], [9.291, 7.613, 21.882], [9.291, 0.891, 23.268], [5.791, 10.14, 21.684], [7.341, 6.712, 16.076], [10.606, 6.16, 19.708], [5.978, 9.859, 19.53], [0.533, 8.729, 20.046], [2.292, 6.14, 23.27], [4.761, 5.588, 14.767], [5.78, 3.031, 18.324], [9.281, 10.14, 21.684], [1.133, 9.083, 14.53], [7.54, 4.848, 23.651], [5.791, 4.892, 21.689], [5.793, 0.89, 23.269], [8.209, 1.829, 15.434], [5.966, 4.778, 19.472], [4.014, 9.249, 20.08], [4.042, 2.036, 23.696], [0.543, 3.476, 22.17], [9.15, 1.589, 19.779], [1.28, 2.537, 18.388], [2.29, 4.887, 21.687], [2.678, 7.28, 18.321], [4.044, 8.725, 22.167], [2.293, 2.361, 21.878], [5.792, 7.613, 21.884], [2.29, 10.136, 21.682], [2.164, 5.901, 19.72], [9.318, 4.635, 19.201], [0.54, 10.095, 23.635], [0.543, 7.288, 23.696], [4.251, 3.551, 20.055], [9.567, 2.803, 18.096], [0.543, 8.725, 22.166], [2.789, 1.427, 19.494], [7.542, 3.481, 22.173], [9.282, 7.752, 19.529], [7.544, 7.289, 23.698], [4.043, 3.476, 22.169], [0.37, 0.754, 19.179], [4.371, 9.817, 16.549], [0.544, 2.036, 23.695], [9.291, 6.142, 23.273], [5.795, 2.363, 21.884], [1.902, 4.449, 18.578], [6.334, 5.04, 15.805], [5.793, 6.141, 23.274], [9.292, 2.364, 21.882], [0.541, 4.846, 23.641], [3.191, 2.559, 17.34], [2.637, 2.287, 15.394], [5.444, 8.535, 18.017], [2.292, 7.61, 21.88], [7.551, 0.668, 19.233], [7.542, 8.73, 22.17], [7.692, 0.226, 14.73], [9.632, 5.277, 17.108], [6.5, 2.102, 16.726], [0.854, 2.616, 16.385], [5.397, 2.872, 15.661], [1.372, 1.266, 14.227], [2.448, 0.374, 12.02], [9.353, 8.023, 17.624], [9.059, 9.608, 14.97], [8.033, 4.513, 14.623], [2.01, 6.259, 14.128], [2.261, 10.309, 13.78], [2.627, 3.796, 14.228], [8.582, 5.056, 13.049], [4.423, 7.082, 18.168], [9.036, 6.826, 16.404], [3.662, 6.937, 14.407], [2.703, 10.01, 17.549], [6.308, 0.112, 15.926], [5.112, 0.706, 18.121], [4.223, 2.247, 18.758], [3.626, 0.435, 14.998], [10.533, 4.41, 14.49], [9.939, 8.672, 12.605]]}, "run_times": ["melt and quench of 2 cells with the learned potential PET-MAD, 64 runs (168 atoms): 2,103 to 5,665 s each on 4 vCPUs (AMD EPYC, Intel Xeon).", "r²SCAN relaxation, 126 runs (168 atoms): 106 to 608 s each on 16 vCPUs (AMD EPYC, Intel Xeon).", "HSE06 single point, 4 runs (168 atoms): 455 to 755 s each on 16 vCPUs (AMD EPYC)."]}